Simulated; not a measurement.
{"formula": "VCoPd6", "space_group": "P4/mmm", "property": "Bader charges", "method": {"name": "r²SCAN, with Bader's analysis of the density", "program": "our DFT code", "known_error": "In our tests on over 100 crystals, our DFT code's and VASP's mean charges of an element differed by 0.01 e in the median, and by about 0.3 e at most, in perchlorates, where our DFT code's match a calculation with all the electrons."}, "notes": ["Sites are numbered by element in the order of the structure's list, and are given only where an element's atoms differ by 0.05 e or more.", "A Bader charge is not an oxidation state: in a salt it's usually smaller, and in an alloy it also counts how the atoms share the space.", "Our own script averages the atoms' charges, and gives any maximum of the density on a bond between two like atoms of a non-metal or metalloid to those atoms.", "Electrons between the atoms, as in an electride, count as an atom's unless the density has a maximum there.", "The remaining notes are on the crystal's structure and ground state.", "r²SCAN puts the magnetic metals Cr, Fe and Co too low in energy beside many of their compounds, so one that has been made can seem unstable, most of all where that element is among its competing phases.", "r²SCAN can give a metal moments that are too large, or that the real one lacks, and can choose the wrong order."], "structure": {"cell": {"a": 3.861, "c": 7.715}, "sites": [["V", "1a", 0, 0, 0], ["Co", "1b", 0, 0, 0.5], ["Pd", "1c", 0.5, 0.5, 0], ["Pd", "1d", 0.5, 0.5, 0.5], ["Pd", "4i", 0, 0.5, 0.2472]], "relaxed_in": "r²SCAN", "starting_structure": "a calculated one from the Alexandria database"}, "values": {"mean_charges_e": {"V": 1.31, "Co": 0.54, "Pd": -0.31}, "charges_of_unlike_sites_e": {"Pd1": -0.38, "Pd2": -0.23, "Pd3": -0.31}, "mean_basin_volumes_Å3": {"V": 9.9, "Co": 11.3, "Pd": 15.6}}, "ground_state": {"method": "r²SCAN", "program": "our DFT code", "energy_above_hull_meV_per_atom": 31, "magnetic_order": "antiferromagnetic"}, "run_times": {"this_property": ["Our DFT code, r²SCAN single point with Bader charges (16 atoms, 400 k-points, spin-polarised): 60 s on 16 vCPUs (Intel Xeon)."]}}